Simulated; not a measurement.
{"formula": "CuInTe2", "space_group": "I-42d", "property": "relaxed structure and ground state", "method": {"name": "r²SCANh", "program": "dft", "in_general": "The crystal is relaxed with density functional theory in a plane-wave PAW code, using r²SCANh, a hybrid of r²SCAN with a tenth of exact exchange, with spin. DFT starts from a learned potential's guess (PET-MAD or PET-OMat) where that lies near the starting structure, and from the starting structure too where the guess goes far. A few collinear magnetic orders are tried wherever a moment survives, and the relaxation keeps the starting symmetry unless such an order lowers it. All this is at 0 K, for perfectly ordered crystals, without zero-point energy, spin–orbit coupling, a Hubbard U or long-range dispersion forces. Here r²SCAN relaxes each crystal first and searches its magnetic orders. r²SCANh then relaxes it again on a coarser k-mesh, and its energy is corrected to the usual mesh by the change that r²SCAN shows between the two. That leaves an error of about 2 meV per atom in an insulator, and up to 20 in a metal. Where both functionals give a crystal no moments and a gap of over 0.15 eV, and r²SCAN shows that the coarser mesh displaces its structure, that is corrected in the same way.", "caveats": ["Spin–orbit coupling, which is left out, may narrow this gap. In our tests on 257 tellurides, pooled over methods from PBE and r²SCAN to hybrids and G₀W₀, it took 0.2 eV off the gap in the median, and up to 0.6."]}, "structure": {"cell": {"a": 6.224, "c": 12.475}, "sites": [["Cu", "4a", 0, 0, 0], ["In", "4b", 0, 0, 0.5], ["Te", "8d", 0.2193, 0.25, 0.125]], "relaxed_in": "r²SCANh", "starting_structure": "a measured one from the Crystallography Open Database", "before_relaxation": {"space_group": "I-42d", "cell": {"a": 6.167, "c": 12.34}, "sites": [["Cu", "4a", 0, 0, 0], ["In", "4b", 0, 0, 0.5], ["Te", "8d", 0.225, 0.25, 0.125]]}}, "values": {"volume_Å3_per_atom": 30.2, "density_g_per_cm3": 5.96, "formation_energy_eV_per_atom": -0.427, "band_gap_eV": 1.02, "least_direct_gap_eV": 1.02, "magnetic_order": "none"}, "measured": ["Measured at an unlisted temperature: a = 6.167 Å and c = 12.340 Å (Hahn et al., Zeitschrift für anorganische und allgemeine Chemie 271, 153, 1953; COD 1542207). The relaxed volume is 3.0% larger. In the measured cell, the relaxed fractional coordinates put every atom within 0.04 Å of its measured place."], "notes_on_the_results": {"notes": ["Relaxed CuInTe₂: space group I-42d, 8 atoms in the primitive cell, 30.20 Å³ per atom, 5.96 g/cm³", "Neighbours: Cu has 4 Te at 2.59 Å [CuTe₄ tetrahedron]. In has 4 Te at 2.81 Å [InTe₄ tetrahedron]. Te has 2 Cu at 2.59 Å and 2 In at 2.81 Å.", "Formation energy: −0.427 eV per atom, from fcc Cu (space group Fm-3m), tetragonal In (space group I4/mmm) and trigonal Te (space group P3_121).", "Magnetism: no moments. No lower state with moments came from a search in r²SCAN, or from a start with high spins in r²SCANh.", "r²SCAN had relaxed the crystal to 30.31 Å³ per atom.", "Band gap (r²SCANh): 1.02 eV, direct, at Γ. Spin–orbit coupling, which is left out, may narrow this gap. In our tests on 257 tellurides, pooled over methods from PBE and r²SCAN to hybrids and G₀W₀, it took 0.2 eV off the gap in the median, and up to 0.6. On this structure r²SCAN's gap is 0.49 eV, and direct."]}, "run_times": {"this_calculation": ["r²SCAN single point, 5 runs (8 atoms): from 5 s (32 k-points) to 28 s (36 k-points, spin-polarised) on 4 vCPUs (Intel Xeon), summing to 80 s.", "r²SCAN relaxation (8 atoms, 75 k-points, 4 steps): 31 s on 16 vCPUs (Intel Xeon).", "r²SCANh single point, 5 runs (8 atoms): from 28 s (32 k-points) to 2.4 min (32 k-points, spin-polarised) on 16 vCPUs, summing to 6.0 min.", "PBEsol+U single point (8 atoms, 16 k-points, spin-polarised): 7 s on 4 vCPUs (Intel Xeon).", "r²SCANh relaxation (8 atoms, 32 k-points, 4 steps): 2.0 min on 16 vCPUs (Intel Xeon).", "r²SCAN single point with band energies, 2 runs (8 atoms, 5×5×5 k-mesh): 11 s (bands at 3 k-points) and 27 s (bands at 61 k-points) on 4 vCPUs (Intel Xeon).", "r²SCANh single point with band energies (8 atoms, 75 k-points, bands at 1 k-point): 61 s on 16 vCPUs (Intel Xeon).", "Together these used 2.7 vCPU-hours."]}}